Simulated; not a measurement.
{"formula": "SrCF", "space_group": "C2/m", "property": "lattice thermal conductivity", "of": {"temperature_K": 600}, "method": {"name": "the phonons' Boltzmann equation with three-phonon, four-phonon and isotope scattering, and wave-like tunnelling between branches, on forces from r²SCAN", "program": "The DFT code, phono3py 4.13 and FourPhonon 1.3, with our own scripts for the force constants", "known_error": "In our tests near 300 K, some in PBEsol, crystals that were too anharmonic for this method or had imaginary modes came out at 0.3 to 4 times the measured value."}, "notes": ["The crystal is taken as perfectly ordered, and any mixing of its elements on one kind of site, as in a solid solution, would usually lower the conductivity, and greatly if their masses differ widely.", "Wavevectors q are in the reciprocal axes of the conventional cell.", "The remaining notes are on the crystal's structure and ground state.", "The gap in r²SCAN is typically 20 to 30% too narrow, by our tests."], "caution": "Some of these results are doubtful; see the notes after them.", "values": {"conductivity_W_per_m_K": null}, "structure": {"cell": {"a": 7.198, "b": 4.097, "c": 7.235, "beta": 95.52}, "sites": [["Sr", "4i", 0.1469, 0, 0.2676], ["C", "4i", 0.453, 0, 0.0682], ["F", "4i", 0.1775, 0, 0.613]], "relaxed_in": "r²SCAN", "starting_structure": "a calculated one from the Alexandria database"}, "ground_state": {"method": "r²SCAN", "program": "dft", "energy_above_hull_meV_per_atom": 16, "magnetic_order": "none"}, "notes_on_the_results": {"notes": ["The conductivity isn't settled, since the calculation gives its phonons a mean width of 57.4% of their frequencies, counting none as over 100%, which is too wide for the method, whose limit is 8%. That width may be the method's error, since the crystal has stiff bonds, with phonons up to 1928 cm⁻¹, and where such bonds swing, as in a molecular ion, this method can overstate four-phonon scattering. Without four-phonon scattering, whose calculated rates are unsure once they are so high, the mean width would be 4.5%. The fitted force constants give no imaginary phonon.", "The solution itself came to 0.84 W/(m K), as a mean over directions. That and the figures below may be far off, and count as no values. In our tests, crystals that were too anharmonic mostly came out at 0.4 to 0.9 times their measured conductivities, but CuI at 4 times. The force constants were fitted to the forces in 244 randomly displaced supercells, with Born charges found by perturbation theory with r²SCAN.", "By direction, the solution came to 0.93 W/(m K) along a, 0.51 along b and 1.15 along c, and its principal values are 0.51, 0.51 and 1.48. The lowest lies 36° from the normal to b and c.", "The heat capacity is 2.19 MJ/(m³ K). In displacements as large as classical thermal motion's, the cubic forces are 27% of the harmonic ones. The strongest bonds set that figure, which says little of a loosely held atom. Over all the modes, most of which carry little heat, the phonons' widths are on average 57.4% of their frequencies, and would be 4.5% without four-phonon scattering. Four-phonon collisions make 79% of the scattering of those that carry the heat.", "Half of the heat is carried by phonons below 84 cm⁻¹, and nine tenths below 160, in a spectrum that reaches 1928 and whose widest gap runs from 373 to 1926. Half is carried by free paths of over 0.75 nm, in modes that hold 2.8% of the heat capacity. Half is carried by phonons that are faster than 2.5 km/s, and half by those that live longer than 0.33 ps. These medians follow whichever modes still carry the heat, so more scattering can raise them. Those figures are of the mean over directions. In the worst one, half of the heat is carried by modes that hold 1.2% of the heat capacity, and the carriers' velocities have a median component that way of 1.9 km/s, and their lifetimes a median of 0.40 ps. In the best, those are 1.3%, 1.9 km/s and 0.30 ps.", "By frequency, in steps of 25 cm⁻¹ from zero, the shares of the heat are 9, 21, 14, 16, 17, 10, 5, 2 and 1%, with 5% above 225. By branch, counted from the lowest at each wavevector, the first 6 carry 13, 31, 20, 13, 12 and 4%, and the other 12 together 8%.", "These are the 8 modes with the largest shares of the heat on this mesh of 2,430 wavevectors, each with its number of equivalent wavevectors, its frequency, speed and lifetime, and their joint share: branch 3 at q = (1/9, 0, 0), ×2, 26 cm⁻¹, 5.1 km/s, 6.5 ps, 4.1%; branch 2 at q = (1/9, 1/15, 0), ×4, 21 cm⁻¹, 2.8 km/s, 4.6 ps, 1.5%; branch 2 at q = (1/9, 0, 0), ×2, 16 cm⁻¹, 3.1 km/s, 5.8 ps, 1.4%; branch 2 at q = (0, 1/15, 1/9), ×4, 22 cm⁻¹, 3.4 km/s, 2.3 ps, 1.1%; branch 2 at q = (0, 1/15, 0), ×2, 16 cm⁻¹, 2.9 km/s, 5.0 ps, 1.1%; branch 3 at q = (1/9, 1/15, 0), ×4, 37 cm⁻¹, 4.9 km/s, 1.1 ps, 1.1%; branch 3 at q = (0, 1/15, 0), ×2, 27 cm⁻¹, 5.0 km/s, 1.4 ps, 0.9%; branch 3 at q = (2/9, 0, 0), ×2, 52 cm⁻¹, 5.1 km/s, 1.9 ps, 0.9%. The modes nearest Γ also stand for the longer waves that the mesh misses, so their shares, and those of the lowest frequencies, depend on the mesh. The four-phonon rates are sampled at random, so the lifetime and share of a mode that is scattered mostly that way can be far off.", "It would be the same with one isotope of each element, and the same by relaxation times, which treat every collision as resisting the flow. Tunnelling between modes gives 71% of it, or 0.59 W/(m K), which is left out of the shares of the heat above. Our own correction for the longest sound waves, which phono3py's mesh samples poorly, gives 2% of the conductivity. In grains of 100 nm, whose walls scatter every phonon, it is 0.83 W/(m K), or 99% as much. That includes 0.59 W/(m K) of tunnelling, which was calculated again with the walls' scattering added to the modes' widths. Of the heat in those grains, tunnelling aside, half is carried below 87 cm⁻¹ and nine tenths below 161, and the lowest three branches carry 62%. With tunnelling, the conductivity within such a grain is 0.92 W/(m K) along a, 0.51 along b and 1.15 along c. Tunnelling isn't calculated again for the mean value with one isotope of each element, but is held at 0.59 W/(m K). No value is given without four-phonon scattering, since it came out over three times as high or unphysical, as can happen where a mode has almost no three-phonon decay on the mesh.", "By the fitted force constants, the lowest optical mode at Γ is 81 cm⁻¹, moving the atoms mostly along b, with 87% of its kinetic energy on Sr; and the lowest mode of the waves that double the cell, at q = (0, 0, 1/2), is 36 cm⁻¹, moving the atoms mostly along b, with 75% of its kinetic energy on Sr and 19% on F. Under 40 cm⁻¹ the fit can be off by tens of cm⁻¹, and can hide a weak instability. A mode can be low because its atoms are heavy, so these shares needn't show which atom is held most loosely.", "At 600 K its phonons are strongly damped. Heat then also shifts their frequencies, which is left out, and can change the value by a third or more. The widths and the four-phonon share may be too high, and the conductivity too low, since the crystal has stiff bonds, with phonons up to 1928 cm⁻¹, and where such bonds swing, as in a molecular ion, this method can overstate four-phonon scattering.", "A separate calculation of its harmonic spectrum, by frozen waves, found no imaginary mode at its own wavevectors."]}, "run_times": {"this_property": ["Drawing of randomly displaced supercells: 2 s on 4 vCPUs (AMD EPYC).", "r²SCAN single point, 248 runs: from 5 s (18 atoms, 2×2×2 k-mesh) to 18 s (30 atoms, 12 k-points) on 4 vCPUs (AMD EPYC), summing to 39 min.", "r²SCAN DFPT permittivity and Born charges with their ground state (6 atoms, 96 k-points, further k-points of its own for the field's response): 9 s on 16 vCPUs (AMD EPYC).", "phono3py and FourPhonon, phonon Boltzmann transport with three-phonon scattering and randomly sampled four-phonon processes, after a fit of force constants to given forces (6 atoms, 2,430 three-phonon q-points): 8.4 min on 16 vCPUs (AMD EPYC).", "Together these used 4.9 vCPU-hours."]}}